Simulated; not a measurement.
{"formula": "Cu3In3SiSe8", "space_group": "P-4", "property": "Bader charges", "method": {"name": "r²SCAN+rVV10, with Bader's analysis of the density", "program": "our DFT code", "known_error": "In our tests on over 100 crystals, our DFT code's and VASP's mean charges of an element differed by 0.01 e in the median, and by about 0.3 e at most, in perchlorates, where our DFT code's match a calculation with all the electrons."}, "notes": ["Sites are numbered by element in the order of the structure's list, and are given only where an element's atoms differ by 0.05 e or more.", "A Bader charge is not an oxidation state: in a salt it's usually smaller, and in an alloy it also counts how the atoms share the space.", "Our own script averages the atoms' charges, and gives any maximum of the density on a bond between two like atoms of a non-metal or metalloid to those atoms.", "The remaining notes are on the crystal's structure and ground state.", "r²SCAN+rVV10 puts Cu's and Ag's filled d levels too high, so such a compound's gap is typically 0.6 to 1.1 eV too narrow, and can close."], "values": {"mean_charges_e": {"Cu": 0.41, "In": 1.11, "Si": 2.13, "Se": -0.84}, "charges_of_unlike_sites_e": {"Se1": -0.76, "Se2": -0.92}, "mean_basin_volumes_Å3": {"Cu": 15.5, "In": 20.8, "Si": 9.1, "Se": 30.8}}, "structure": {"cell": {"a": 5.76, "c": 10.985}, "sites": [["Cu", "1a", 0, 0, 0], ["Cu", "2g", 0, 0.5, 0.2668], ["In", "1c", 0.5, 0.5, 0], ["In", "2g", 0, 0.5, 0.7353], ["Si", "1b", 0, 0, 0.5], ["Se", "4h", 0.2211, 0.2524, 0.1327], ["Se", "4h", 0.2316, 0.7394, 0.3986]], "relaxed_in": "r²SCAN+rVV10", "starting_structure": "a calculated one from the Materials Project"}, "ground_state": {"method": "r²SCAN+rVV10", "program": "our DFT code", "energy_above_hull_meV_per_atom": 6, "magnetic_order": "none"}, "run_times": {"this_property": ["Our DFT code, r²SCAN+rVV10 single point with Bader charges (15 atoms, 100 k-points): 63 s on 4 vCPUs (AMD EPYC)."]}}